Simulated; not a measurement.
{"formula": "SrAg2Au10", "space_group": "Fmmm", "property": "Bader charges", "method": {"name": "r²SCAN, with Bader's analysis of the density", "program": "our DFT code", "known_error": "In our tests on over 100 crystals, our DFT code's and VASP's mean charges of an element differed by 0.01 e in the median, and by about 0.3 e at most, in perchlorates, where our DFT code's match a calculation with all the electrons."}, "notes": ["Sites are numbered by element in the order of the structure's list, and are given only where an element's atoms differ by 0.05 e or more.", "A Bader charge is not an oxidation state: in a salt it's usually smaller, and in an alloy it also counts how the atoms share the space.", "Our own script averages the atoms' charges, and gives any maximum of the density on a bond between two like atoms of a non-metal or metalloid to those atoms.", "Electrons between the atoms, as in an electride, count as an atom's unless the density has a maximum there.", "The values leave out spin–orbit coupling."], "structure": {"cell": {"a": 5.634, "b": 13.33, "c": 13.389}, "sites": [["Sr", "4a", 0, 0, 0], ["Ag", "8e", 0.25, 0.25, 0], ["Au", "8d", 0.25, 0, 0.25], ["Au", "16m", 0, 0.1092, 0.3921], ["Au", "16m", 0, 0.1759, 0.1732]], "relaxed_in": "r²SCAN", "starting_structure": "a calculated one from the Alexandria database"}, "values": {"mean_charges_e": {"Sr": 1.51, "Ag": 0.17, "Au": -0.18}, "charges_of_unlike_sites_e": {"Au1": -0.11, "Au2": -0.23, "Au3": -0.18}, "mean_basin_volumes_Å3": {"Sr": 18.2, "Ag": 15.9, "Au": 20.1}}, "ground_state": {"method": "r²SCAN", "program": "our DFT code", "energy_above_hull_meV_per_atom": 50, "magnetic_order": "none"}, "run_times": {"this_property": ["Our DFT code, r²SCAN single point with Bader charges (13 atoms, 360 k-points): 20 s on 16 vCPUs (Intel Xeon)."]}}